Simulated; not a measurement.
{"material": "amorphous Sb₅₀As₁₁Se₃₉", "nominal_atomic_percent": {"As": 11.0, "Sb": 50.0, "Se": 39.0}, "how_its_cells_were_made": "A learned potential (a NEP) cooled 6 melts of about 100 atoms (starting temperature 1200 K) at 0.7 to 2.1 K/ps, under 0.3 GPa, and another, PET-MAD, annealed them. VASP, in r²SCAN+rVV10 without spin, then relaxed each glass's atoms and volume at 0 K. The melts were cooled under a load, which was chosen to bring six trial glasses near their measured densities. So fast a quench leaves more disorder than a real glass has, and the composition may really crystallise or unmix.", "cell": "Number 4 of 6. One cell's values scatter about the glass's.", "atoms_in_the_cell": {"As": 11, "Sb": 51, "Se": 40}, "structure": {"method": "A learned potential's quench, last relaxed in r²SCAN+rVV10 by our DFT code.", "cubic_cell_side_angstrom": 14.561, "positions_angstrom": {"As": [[13.84, 2.79, 0.08], [0.8, 7.13, 10.11], [6.38, 3.97, 3.98], [12.63, 13.69, 5.63], [8.0, 6.87, 6.64], [0.28, 6.52, 12.44], [5.57, 6.57, 6.79], [7.89, 14.5, 11.4], [8.12, 11.97, 1.94], [2.19, 13.89, 10.94], [5.37, 7.49, 4.47]], "Sb": [[10.56, 12.07, 0.63], [1.29, 3.97, 12.33], [1.68, 13.15, 1.48], [9.53, 11.05, 11.1], [3.1, 8.93, 4.28], [8.83, 2.23, 2.44], [13.51, 9.71, 11.03], [12.94, 6.14, 6.44], [5.82, 9.08, 12.67], [8.23, 5.95, 4.04], [3.86, 1.05, 12.28], [1.88, 8.09, 13.93], [8.48, 12.77, 4.5], [4.41, 5.47, 3.01], [11.88, 3.51, 12.92], [10.92, 1.21, 9.57], [7.85, 2.74, 7.7], [1.5, 2.47, 2.8], [13.41, 10.06, 5.75], [13.02, 13.8, 9.67], [3.17, 0.14, 8.6], [3.67, 10.55, 6.62], [6.32, 6.06, 0.88], [2.66, 5.17, 9.89], [12.4, 3.95, 2.06], [7.13, 4.03, 10.16], [12.97, 5.98, 9.66], [6.47, 13.79, 0.73], [3.07, 10.95, 10.39], [7.03, 0.11, 8.88], [12.22, 7.34, 12.11], [8.57, 9.61, 6.83], [1.22, 10.66, 8.17], [12.27, 9.64, 3.05], [0.18, 6.8, 2.92], [10.07, 4.8, 7.32], [12.79, 0.39, 0.51], [0.02, 0.65, 11.65], [5.45, 3.85, 6.47], [10.39, 0.67, 5.84], [5.77, 13.35, 12.48], [7.96, 9.32, 2.46], [7.97, 7.24, 9.87], [8.11, 2.45, 12.44], [4.64, 10.94, 2.63], [4.83, 0.71, 2.98], [4.92, 5.01, 13.15], [10.05, 9.23, 0.37], [2.03, 4.77, 5.98], [14.21, 0.45, 7.38], [4.3, 8.8, 8.83]], "Se": [[13.3, 3.53, 10.59], [10.99, 1.06, 3.21], [12.34, 6.75, 3.96], [12.11, 8.45, 7.32], [9.63, 5.06, 10.23], [0.25, 9.33, 2.29], [3.46, 11.28, 0.34], [2.92, 0.69, 0.73], [12.22, 12.22, 2.61], [9.55, 13.83, 8.36], [14.48, 0.44, 2.92], [2.75, 4.55, 14.46], [11.8, 11.79, 6.84], [8.28, 10.62, 13.39], [9.98, 4.15, 4.66], [0.0, 3.72, 4.72], [3.1, 1.74, 4.76], [4.73, 12.63, 9.08], [3.61, 7.59, 12.04], [7.49, 7.1, 12.46], [3.49, 13.06, 3.73], [11.83, 11.4, 12.25], [5.43, 8.51, 0.65], [6.8, 11.24, 5.81], [6.07, 2.72, 14.03], [1.28, 3.68, 8.25], [14.43, 13.46, 13.64], [10.21, 8.69, 10.25], [0.66, 10.17, 12.96], [6.96, 0.28, 4.69], [6.73, 9.75, 9.29], [13.38, 6.07, 0.8], [9.73, 9.54, 4.41], [4.81, 2.02, 10.03], [10.01, 4.09, 0.92], [11.28, 1.02, 12.75], [1.0, 7.13, 6.3], [8.7, 0.46, 0.35], [11.77, 2.51, 7.31], [1.43, 13.06, 7.04]]}}, "density": {"method": "The volume that VASP's r²SCAN+rVV10 gave after the learned potential's quench.", "known_error": "It was about 4% under the measured density in 32 chalcogenide glasses and films.", "g_per_cm3": 5.48}, "thermal_conductivity": {"method": "Calculated by the harmonic theory of Allen and Feldman, in r²SCAN+rVV10 without spin, by our plane-wave PAW DFT code. That relaxed the cell's atoms again at its volume, to 0.003 eV/Å, and found its force constants by perturbation theory, at 300 eV and Γ. They were interpolated to 4×4×4 wavevectors. The long-ranged forces of the Born charges are left out in this cell, where the filled and empty levels at that k-point, which may be a defect's, lie within 0.5 eV, and the levels there are smeared by 0.05 eV. A mode's diffusivity sums its couplings to the others by the heat flux, and we gave that sum's delta function a Gaussian's standard deviation of 0.33 meV, which is four spacings of the lower half of the modes. The modes have Bose–Einstein statistics, and the structure is frozen at every temperature. Anharmonicity, the long free paths of sound waves, any electrons' heat and a film's interfaces are left out.", "known_error": "It usually reads low, and it failed its check on changes. For about 35 chalcogenide glasses and films at room temperature, it gave a median of about 0.75 of the measured value, and 0.6 to 1.15 for eight in ten. Most bulk selenides read about 0.7, as did Ge₂Sb₂Te₅, the best-measured film, while one laboratory's films and two Te-rich glasses mostly read high. It followed the changes among bulk Ge–Ga–Se glasses, but among like tellurides it did worse than assuming none. Other temperatures are unchecked, and many such glasses soften or crystallise below 600 K.", "at_300_k_w_per_m_k": 0.168, "along_x_y_and_z_at_300_k_w_per_m_k": [0.166, 0.154, 0.182], "by_temperature_w_per_m_k": {"100 K": 0.153, "150 K": 0.162, "200 K": 0.165, "250 K": 0.167, "300 K": 0.168, "400 K": 0.169, "500 K": 0.169, "600 K": 0.169}}, "notes_on_the_results": {"remarks": ["2 of the 6 melts showed Bragg peaks at first, and ended amorphous only when cooled again, faster."]}, "run_times": ["r²SCAN+rVV10 relaxation, perturbation theory and Allen–Feldman sums in our DFT code (102 atoms): 1,120 s on 16 vCPUs (AMD EPYC)."]}